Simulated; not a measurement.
{"material": "amorphous Hf₀.₆Y₀.₄O₁.₅₄N₀.₁₇ on SiGe", "family": "amorphous insulators on silicon, germanium and other cubic channels", "design": {"channel": "SiGe", "host": "Hf", "guest": "Y", "share": 0.4, "nitrogen": 0.1}, "what": "one periodic stack of amorphous Hf₀.₆Y₀.₄O₁.₅₄N₀.₁₇ and SiGe(001), with two interfaces", "formula": "Hf26Y17Ge44N9O80Si44", "method": "A stack is periodic, with two abrupt interfaces on SiGe(001), and has no native oxide, interlayer, hydrogen or fixed charge. The insulator has just enough extra anions to take the electrons of the faces' cut bonds. The channel is an unstrained, ordered cell of eight atoms, and not a random alloy. The insulator was melted and quenched between the faces by the learned potential PET-MAD, with every mass set to 25 u, under restraints that keep the channel whole, its back bonds free of anions, the anions apart and the film unpolarised. Then r²SCAN relaxed it for up to about eight steps at one k-point, with the channel's inner planes held, and lined up the two sides by the potentials at their atoms. The insulator's edges are medians over 6 cells of the glass alone, which PET-MAD quenched and r²SCAN relaxed. They are from PBE0 with 1/ε∞ of exact exchange, in one snapshot of PET-MAD's zero-point and 300 K vibrations. The channel's edges are HSE06's at r²SCAN's lattice, with the valence edge raised as spin–orbit coupling raises r²SCAN's. The code is our DFT code, but for the channel's lattice and spin–orbit shift and the glass's ε∞, which are VASP's.", "check_against_measurements": {"summary": "This method failed its check, against internal photoemission from one group on 12 channels and photoemission from seven groups on silicon. Between channels, a change in the insulator's conduction edge over the channel's valence edge was 0.68 eV off (root mean square), where 0.5 was allowed and predicting no change gives 0.70. A change of insulator was 0.69 eV off for electrons, against 0.64, and 0.87 for holes, against 0.92. Without silica, both were about twice as far off as predicting no change. Against internal photoemission, the conduction edges of insulators other than silica lay 0.5 eV too low on silicon, on average, and 0.5 eV too high on germanium. Barriers for holes were 0.7 eV too high on average, and Al₂O₃'s and HfO₂'s on silicon 0.9 to 2.3 eV too high. Nine of the alloy channels weren't compared, SiGe among them. The channel's gap, which the barrier for electrons subtracts, is unchecked, as are the density, the permittivity and the bonds.", "properties": {}}, "caveats": ["The potential feels no long-range field, and it sets where the ions near the interface end up, and so the interface's dipole. Melting eight pairs again in r²SCAN moved their mean barriers by up to 0.7 eV, and the standard errors leave that out.", "A stack has a gap if r²SCAN gives it over 0.3 eV at its one k-point. The others are averaged in, and the mean is unsound if they are the majority.", "By our own rule, a cell is partly crystallised if its cations' strongest Bragg peak is over half a perfect crystal's. Glassy ones have 0.15 to 0.4 of it, and some lie between.", "The hybrid's gaps of these glasses can miss those of real films by about 2 eV either way. Silica's is 9.9 eV against a measured 8.9 (Afanas'ev and Stesmans, 2000)."], "this_stack": {"electron_barrier_ev": 1.846, "hole_barrier_ev": 2.493, "r2scan_gap_at_one_k_point_ev": 0.98}, "mean_of_all_stacks": {"electron_barrier_ev": 1.883, "hole_barrier_ev": 2.455, "percent_with_a_gap": 90.0}, "partly_crystallised": false, "strongest_bragg_peak_of_the_cations": 0.418, "mean_atom_of_the_channel_faces": {"bonds_to_insulator_anions": 2.0, "bonds_to_insulator_cations": 0.0, "bonds_along_the_face": 0.0, "share_with_under_four_bonds": 0.062}, "largest_force_left_ev_angstrom": 0.048, "quench_ps": 13.8, "structure_from_learned_potential": {"lattice_angstrom": [[11.106, 0.0, 0.0], [0.0, 11.106, 0.0], [0.0, 0.0, 30.657]], "sites_fractional": [["Si", 0.0289, 0.0103, 0.4571], ["Ge", 0.2284, 0.2387, 0.4474], ["Si", 0.0116, 0.4959, 0.4511], ["Ge", 0.268, 0.7663, 0.4522], ["Si", 0.4841, 0.9698, 0.4613], ["Ge", 0.7474, 0.2493, 0.4565], ["Si", 0.5059, 0.5133, 0.4517], ["Ge", 0.7345, 0.7037, 0.461], ["Si", 0.1055, 0.3642, 0.4024], ["Ge", 0.3884, 0.1173, 0.4116], ["Si", 0.1234, 0.8771, 0.408], ["Ge", 0.3807, 0.6262, 0.4047], ["Si", 0.6209, 0.3749, 0.4094], ["Ge", 0.8809, 0.1187, 0.4126], ["Si", 0.6223, 0.8626, 0.415], ["Ge", 0.8808, 0.619, 0.4085], ["Si", 0.9917, 0.2374, 0.3602], ["Ge", 0.2506, 0.0028, 0.3634], ["Si", 0.0016, 0.7499, 0.3634], ["Ge", 0.2432, 0.4971, 0.3628], ["Si", 0.5029, 0.2482, 0.3639], ["Ge", 0.7449, 0.9944, 0.367], ["Si", 0.5066, 0.752, 0.3625], ["Ge", 0.7468, 0.4988, 0.363], ["Si", 0.1223, 0.125, 0.317], ["Ge", 0.3778, 0.375, 0.317], ["Si", 0.1223, 0.625, 0.317], ["Ge", 0.3778, 0.875, 0.317], ["Si", 0.6223, 0.125, 0.317], ["Ge", 0.8778, 0.375, 0.317], ["Si", 0.6223, 0.625, 0.317], ["Ge", 0.8778, 0.875, 0.317], ["Si", 0.0027, 0.0, 0.2717], ["Ge", 0.2472, 0.25, 0.2717], ["Si", 0.0027, 0.5, 0.2717], ["Ge", 0.2472, 0.75, 0.2717], ["Si", 0.5027, 0.0, 0.2717], ["Ge", 0.7472, 0.25, 0.2717], ["Si", 0.5027, 0.5, 0.2717], ["Ge", 0.7472, 0.75, 0.2717], ["Si", 0.1223, 0.375, 0.2264], ["Ge", 0.3778, 0.125, 0.2264], ["Si", 0.1223, 0.875, 0.2264], ["Ge", 0.3778, 0.625, 0.2264], ["Si", 0.6223, 0.375, 0.2264], ["Ge", 0.8778, 0.125, 0.2264], ["Si", 0.6223, 0.875, 0.2264], ["Ge", 0.8778, 0.625, 0.2264], ["Si", 0.0027, 0.25, 0.1811], ["Ge", 0.2472, 0.0, 0.1811], ["Si", 0.0027, 0.75, 0.1811], ["Ge", 0.2472, 0.5, 0.1811], ["Si", 0.5027, 0.25, 0.1811], ["Ge", 0.7472, 0.0, 0.1811], ["Si", 0.5027, 0.75, 0.1811], ["Ge", 0.7472, 0.5, 0.1811], ["Si", 0.1223, 0.125, 0.1359], ["Ge", 0.3778, 0.375, 0.1359], ["Si", 0.1223, 0.625, 0.1359], ["Ge", 0.3778, 0.875, 0.1359], ["Si", 0.6223, 0.125, 0.1359], ["Ge", 0.8778, 0.375, 0.1359], ["Si", 0.6223, 0.625, 0.1359], ["Ge", 0.8778, 0.875, 0.1359], ["Si", 0.0056, 0.0032, 0.0899], ["Ge", 0.2445, 0.254, 0.0869], ["Si", 0.9948, 0.5078, 0.089], ["Ge", 0.2502, 0.744, 0.0918], ["Si", 0.4956, 0.0118, 0.0915], ["Ge", 0.7467, 0.2577, 0.0874], ["Si", 0.5027, 0.498, 0.0897], ["Ge", 0.7484, 0.7535, 0.089], ["Si", 0.115, 0.3879, 0.0434], ["Ge", 0.386, 0.1362, 0.0393], ["Si", 0.1247, 0.8677, 0.048], ["Ge", 0.3802, 0.6249, 0.0446], ["Si", 0.6068, 0.3732, 0.0401], ["Ge", 0.9005, 0.1454, 0.0443], ["Si", 0.6215, 0.893, 0.0495], ["Ge", 0.8719, 0.6284, 0.0387], ["Si", 0.0093, 0.2736, 0.9911], ["Ge", 0.2777, 0.9611, 0.0032], ["Si", 0.0274, 0.7371, 0.999], ["Ge", 0.2332, 0.516, 0.9954], ["Si", 0.533, 0.2126, 0.9829], ["Ge", 0.7525, 0.0285, 0.0072], ["Si", 0.5018, 0.7677, 0.0074], ["Ge", 0.6915, 0.548, 0.9969], ["O", 0.1132, 0.4927, 0.5581], ["O", 0.7995, 0.2274, 0.7967], ["N", 0.5367, 0.5049, 0.6215], ["O", 0.1369, 0.6495, 0.9779], ["Hf", 0.6315, 0.7028, 0.9117], ["O", 0.5358, 0.2491, 0.5846], ["O", 0.1155, 0.1907, 0.9694], ["O", 0.4529, 0.9172, 0.6884], ["N", 0.0269, 0.5276, 0.8083], ["O", 0.7483, 0.2241, 0.8961], ["O", 0.679, 0.1655, 0.982], ["Y", 0.8424, 0.8139, 0.7189], ["Hf", 0.8774, 0.1584, 0.8551], ["O", 0.9989, 0.0937, 0.8085], ["Hf", 0.8974, 0.1092, 0.7515], ["N", 0.7984, 0.7003, 0.5162], ["Hf", 0.6609, 0.364, 0.6072], ["Y", 0.5703, 0.6098, 0.5574], ["O", 0.0373, 0.2773, 0.6602], ["Hf", 0.6653, 0.0719, 0.9148], ["O", 0.272, 0.1173, 0.674], ["Hf", 0.4159, 0.9586, 0.9147], ["O", 0.5181, 0.2699, 0.8028], ["O", 0.2375, 0.0637, 0.8206], ["Hf", 0.3954, 0.0763, 0.7226], ["O", 0.5059, 0.3157, 0.9473], ["O", 0.7806, 0.5212, 0.8437], ["O", 0.4155, 0.4708, 0.4897], ["O", 0.6023, 0.605, 0.4769], ["O", 0.9457, 0.4667, 0.6181], ["O", 0.5151, 0.4555, 0.7324], ["O", 0.0184, 0.9924, 0.7282], ["O", 0.134, 0.1089, 0.4744], ["O", 0.5816, 0.8757, 0.9197], ["O", 0.2478, 0.6086, 0.8769], ["O", 0.1307, 0.258, 0.8756], ["O", 0.564, 0.7331, 0.7621], ["Hf", 0.1597, 0.1216, 0.9123], ["Y", 0.346, 0.5903, 0.6324], ["O", 0.0168, 0.751, 0.7724], ["O", 0.7823, 0.9759, 0.7637], ["Y", 0.3267, 0.8229, 0.5613], ["O", 0.483, 0.5295, 0.818], ["O", 0.4791, 0.0072, 0.7811], ["Hf", 0.0996, 0.354, 0.6031], ["N", 0.6054, 0.6841, 0.9809], ["O", 0.4787, 0.6037, 0.9026], ["O", 0.5686, 0.0139, 0.6182], ["O", 0.1437, 0.5477, 0.4637], ["Y", 0.1691, 0.7626, 0.9108], ["Y", 0.6431, 0.2952, 0.7416], ["O", 0.043, 0.2162, 0.5648], ["O", 0.7815, 0.9416, 0.5688], ["O", 0.9917, 0.0605, 0.898], ["O", 0.7491, 0.4741, 0.7609], ["Y", 0.1501, 0.9078, 0.681], ["Hf", 0.6858, 0.1031, 0.6623], ["Hf", 0.8896, 0.4087, 0.7957], ["Hf", 0.4134, 0.1273, 0.8245], ["Hf", 0.2518, 0.524, 0.5165], ["Hf", 0.8442, 0.4364, 0.9049], ["Y", 0.1517, 0.2326, 0.8044], ["O", 0.3379, 0.1174, 0.8915], ["O", 0.9319, 0.3368, 0.856], ["O", 0.9861, 0.8027, 0.6709], ["Hf", 0.9041, 0.386, 0.682], ["O", 0.2387, 0.4571, 0.7485], ["O", 0.7895, 0.9776, 0.952], ["O", 0.3016, 0.3695, 0.839], ["O", 0.287, 0.0229, 0.5689], ["O", 0.542, 0.024, 0.504], ["Hf", 0.124, 0.6065, 0.7539], ["O", 0.236, 0.7159, 0.5067], ["O", 0.7252, 0.933, 0.6768], ["N", 0.0313, 0.8186, 0.8617], ["N", 0.3169, 0.2233, 0.7587], ["O", 0.8062, 0.2019, 0.7052], ["Hf", 0.6469, 0.6051, 0.7965], ["Hf", 0.8927, 0.8368, 0.5437], ["Hf", 0.1928, 0.1623, 0.542], ["O", 0.786, 0.7304, 0.794], ["O", 0.5133, 0.7778, 0.5909], ["O", 0.7526, 0.2003, 0.6136], ["Hf", 0.6058, 0.55, 0.6812], ["O", 0.9854, 0.9359, 0.4996], ["Y", 0.383, 0.7703, 0.7334], ["O", 0.3373, 0.8343, 0.8757], ["O", 0.3986, 0.852, 0.9794], ["O", 0.2071, 0.4538, 0.6477], ["O", 0.7035, 0.7033, 0.6759], ["Y", 0.4115, 0.4238, 0.902], ["O", 0.9963, 0.5306, 0.7069], ["O", 0.7787, 0.9981, 0.8643], ["O", 0.97, 0.5599, 0.8976], ["O", 0.3648, 0.6031, 0.5608], ["O", 0.5032, 0.0845, 0.9529], ["N", 0.5379, 0.1693, 0.6939], ["Y", 0.1246, 0.4569, 0.8744], ["O", 0.5782, 0.7358, 0.8454], ["Y", 0.6659, 0.0969, 0.5543], ["O", 0.8008, 0.7487, 0.8874], ["Y", 0.6434, 0.9055, 0.8092], ["O", 0.7195, 0.529, 0.9375], ["Hf", 0.5773, 0.838, 0.6506], ["O", 0.001, 0.2989, 0.7518], ["N", 0.7253, 0.4096, 0.6703], ["Hf", 0.9037, 0.8908, 0.9036], ["O", 0.9966, 0.8151, 0.955], ["O", 0.9319, 0.3486, 0.955], ["O", 0.2615, 0.2662, 0.5895], ["O", 0.933, 0.468, 0.4943], ["O", 0.2316, 0.9595, 0.9442], ["Hf", 0.9259, 0.678, 0.8342], ["Hf", 0.3899, 0.6772, 0.8448], ["O", 0.7344, 0.4868, 0.5653], ["Y", 0.4054, 0.1396, 0.6176], ["O", 0.2399, 0.3047, 0.5009], ["Hf", 0.8998, 0.5461, 0.5518], ["O", 0.2526, 0.4464, 0.9433], ["O", 0.2798, 0.6925, 0.7908], ["O", 0.2021, 0.6977, 0.7018], ["O", 0.9641, 0.7008, 0.5796], ["N", 0.7435, 0.2371, 0.5112], ["O", 0.3743, 0.8778, 0.4766], ["O", 0.2577, 0.9291, 0.7396], ["Y", 0.1988, 0.3065, 0.7009], ["O", 0.5388, 0.0383, 0.8641], ["Hf", 0.3911, 0.3968, 0.7805], ["O", 0.4663, 0.6845, 0.6766], ["Y", 0.1168, 0.92, 0.7945], ["Y", 0.058, 0.644, 0.6433], ["O", 0.2235, 0.7614, 0.6172]]}, "structure_after_r2scan": {"lattice_angstrom": [[11.106, 0.0, 0.0], [0.0, 11.106, 0.0], [0.0, 0.0, 30.657]], "sites_fractional": [["Si", 0.0303, 0.0116, 0.4571], ["Ge", 0.2282, 0.2403, 0.4467], ["Si", 0.0065, 0.4946, 0.4499], ["Ge", 0.2667, 0.7657, 0.4522], ["Si", 0.4812, 0.9695, 0.4594], ["Ge", 0.7443, 0.2544, 0.4599], ["Si", 0.5067, 0.5189, 0.4536], ["Ge", 0.7369, 0.7083, 0.4581], ["Si", 0.1047, 0.3634, 0.4023], ["Ge", 0.387, 0.1198, 0.4115], ["Si", 0.1226, 0.8759, 0.4084], ["Ge", 0.3774, 0.625, 0.4057], ["Si", 0.619, 0.3748, 0.4115], ["Ge", 0.8783, 0.1233, 0.4149], ["Si", 0.6215, 0.8642, 0.4141], ["Ge", 0.8797, 0.6199, 0.4067], ["Si", 0.9906, 0.2363, 0.3604], ["Ge", 0.2496, 0.0022, 0.3634], ["Si", 0.0014, 0.7507, 0.3627], ["Ge", 0.2425, 0.4962, 0.3626], ["Si", 0.5031, 0.2498, 0.3639], ["Ge", 0.746, 0.996, 0.3669], ["Si", 0.5051, 0.7501, 0.3625], ["Ge", 0.7445, 0.4964, 0.3629], ["Si", 0.1223, 0.125, 0.317], ["Ge", 0.3778, 0.375, 0.317], ["Si", 0.1223, 0.625, 0.317], ["Ge", 0.3778, 0.875, 0.317], ["Si", 0.6223, 0.125, 0.317], ["Ge", 0.8778, 0.375, 0.317], ["Si", 0.6223, 0.625, 0.317], ["Ge", 0.8778, 0.875, 0.317], ["Si", 0.0027, 0.0, 0.2717], ["Ge", 0.2472, 0.25, 0.2717], ["Si", 0.0027, 0.5, 0.2717], ["Ge", 0.2472, 0.75, 0.2717], ["Si", 0.5027, 0.0, 0.2717], ["Ge", 0.7472, 0.25, 0.2717], ["Si", 0.5027, 0.5, 0.2717], ["Ge", 0.7472, 0.75, 0.2717], ["Si", 0.1223, 0.375, 0.2264], ["Ge", 0.3778, 0.125, 0.2264], ["Si", 0.1223, 0.875, 0.2264], ["Ge", 0.3778, 0.625, 0.2264], ["Si", 0.6223, 0.375, 0.2264], ["Ge", 0.8778, 0.125, 0.2264], ["Si", 0.6223, 0.875, 0.2264], ["Ge", 0.8778, 0.625, 0.2264], ["Si", 0.0027, 0.25, 0.1811], ["Ge", 0.2472, 0.0, 0.1811], ["Si", 0.0027, 0.75, 0.1811], ["Ge", 0.2472, 0.5, 0.1811], ["Si", 0.5027, 0.25, 0.1811], ["Ge", 0.7472, 0.0, 0.1811], ["Si", 0.5027, 0.75, 0.1811], ["Ge", 0.7472, 0.5, 0.1811], ["Si", 0.1223, 0.125, 0.1359], ["Ge", 0.3778, 0.375, 0.1359], ["Si", 0.1223, 0.625, 0.1359], ["Ge", 0.3778, 0.875, 0.1359], ["Si", 0.6223, 0.125, 0.1359], ["Ge", 0.8778, 0.375, 0.1359], ["Si", 0.6223, 0.625, 0.1359], ["Ge", 0.8778, 0.875, 0.1359], ["Si", 0.0053, 0.0033, 0.09], ["Ge", 0.2462, 0.2513, 0.0868], ["Si", 0.9953, 0.5046, 0.0886], ["Ge", 0.2496, 0.7437, 0.092], ["Si", 0.4966, 0.0095, 0.0916], ["Ge", 0.7476, 0.2566, 0.0876], ["Si", 0.5029, 0.4961, 0.0898], ["Ge", 0.7494, 0.7516, 0.0892], ["Si", 0.1139, 0.3807, 0.0428], ["Ge", 0.3833, 0.1289, 0.0386], ["Si", 0.1217, 0.8652, 0.048], ["Ge", 0.379, 0.6228, 0.0452], ["Si", 0.6057, 0.3684, 0.04], ["Ge", 0.8996, 0.1424, 0.0432], ["Si", 0.6206, 0.8882, 0.0495], ["Ge", 0.87, 0.6242, 0.0381], ["Si", 0.0131, 0.2636, 0.9892], ["Ge", 0.2758, 0.954, 0.0028], ["Si", 0.0246, 0.735, 0.9996], ["Ge", 0.2296, 0.515, 0.9974], ["Si", 0.5296, 0.2041, 0.9848], ["Ge", 0.7503, 0.0236, 0.0079], ["Si", 0.5017, 0.7624, 0.0075], ["Ge", 0.6897, 0.5415, 0.9971], ["O", 0.0976, 0.4857, 0.5571], ["O", 0.7883, 0.222, 0.7956], ["N", 0.5233, 0.4951, 0.6218], ["O", 0.1343, 0.6476, 0.9787], ["Hf", 0.6294, 0.6921, 0.9116], ["O", 0.5262, 0.242, 0.5855], ["O", 0.1121, 0.1747, 0.9671], ["O", 0.4392, 0.9096, 0.6883], ["N", 0.0215, 0.5172, 0.8091], ["O", 0.7448, 0.2206, 0.8965], ["O", 0.6767, 0.1601, 0.9837], ["Y", 0.8291, 0.8068, 0.7199], ["Hf", 0.8657, 0.1486, 0.8527], ["O", 0.9892, 0.0898, 0.8067], ["Hf", 0.8883, 0.1019, 0.7501], ["N", 0.8143, 0.7012, 0.5108], ["Hf", 0.6541, 0.358, 0.6049], ["Y", 0.5403, 0.5937, 0.557], ["O", 0.0236, 0.2673, 0.6593], ["Hf", 0.6607, 0.0677, 0.9157], ["O", 0.263, 0.1153, 0.6759], ["Hf", 0.4166, 0.951, 0.9145], ["O", 0.5071, 0.2594, 0.8033], ["O", 0.2152, 0.0622, 0.8302], ["Hf", 0.3837, 0.068, 0.7236], ["O", 0.5033, 0.3035, 0.9477], ["O", 0.7725, 0.5057, 0.843], ["O", 0.4261, 0.4897, 0.497], ["O", 0.6072, 0.6119, 0.4752], ["O", 0.9333, 0.4581, 0.6192], ["O", 0.5056, 0.4464, 0.7322], ["O", 0.0045, 0.9813, 0.7274], ["O", 0.1371, 0.1106, 0.4734], ["O", 0.5793, 0.8649, 0.9195], ["O", 0.2424, 0.6071, 0.8797], ["O", 0.1346, 0.2616, 0.88], ["O", 0.5614, 0.7293, 0.7629], ["Hf", 0.1594, 0.1111, 0.9074], ["Y", 0.3309, 0.5845, 0.6375], ["O", 0.0158, 0.7416, 0.7745], ["O", 0.7724, 0.9705, 0.7653], ["Y", 0.3135, 0.8179, 0.5645], ["O", 0.4819, 0.52, 0.8172], ["O", 0.463, 0.9935, 0.7828], ["Hf", 0.0868, 0.3465, 0.6027], ["N", 0.6035, 0.6768, 0.9807], ["O", 0.4767, 0.5893, 0.9025], ["O", 0.5588, 0.0056, 0.6181], ["O", 0.1353, 0.5487, 0.4658], ["Y", 0.1679, 0.763, 0.9117], ["Y", 0.6333, 0.2864, 0.7418], ["O", 0.0398, 0.2081, 0.5632], ["O", 0.7756, 0.9348, 0.5657], ["O", 0.9858, 0.0553, 0.8946], ["O", 0.743, 0.467, 0.7591], ["Y", 0.1403, 0.8881, 0.682], ["Hf", 0.6734, 0.0952, 0.662], ["Hf", 0.8819, 0.4012, 0.7954], ["Hf", 0.4006, 0.1179, 0.825], ["Hf", 0.2416, 0.5178, 0.5179], ["Hf", 0.8367, 0.4202, 0.9041], ["Y", 0.1391, 0.2363, 0.8073], ["O", 0.3426, 0.1155, 0.8928], ["O", 0.9316, 0.3228, 0.8544], ["O", 0.9752, 0.7868, 0.6738], ["Hf", 0.8919, 0.379, 0.6809], ["O", 0.2275, 0.4405, 0.7495], ["O", 0.785, 0.9729, 0.9526], ["O", 0.2931, 0.3752, 0.8394], ["O", 0.2805, 0.0203, 0.5692], ["O", 0.5396, 0.0219, 0.5024], ["Hf", 0.1183, 0.5956, 0.7549], ["O", 0.2407, 0.7119, 0.5068], ["O", 0.7132, 0.9257, 0.6777], ["N", 0.0276, 0.8122, 0.8623], ["N", 0.3035, 0.2071, 0.7635], ["O", 0.7938, 0.1945, 0.7046], ["Hf", 0.6429, 0.5964, 0.7963], ["Hf", 0.8958, 0.8353, 0.5434], ["Hf", 0.1925, 0.1613, 0.5413], ["O", 0.783, 0.7208, 0.7948], ["O", 0.498, 0.767, 0.5917], ["O", 0.7424, 0.193, 0.6138], ["Hf", 0.5966, 0.5402, 0.6809], ["O", 0.9916, 0.9392, 0.5009], ["Y", 0.3771, 0.7638, 0.7357], ["O", 0.3377, 0.8271, 0.8749], ["O", 0.3966, 0.844, 0.9797], ["O", 0.1908, 0.4462, 0.6484], ["O", 0.6935, 0.6952, 0.6757], ["Y", 0.4056, 0.4102, 0.9036], ["O", 0.9877, 0.5201, 0.7077], ["O", 0.7705, 0.9904, 0.8651], ["O", 0.9583, 0.5499, 0.897], ["O", 0.3374, 0.595, 0.5669], ["O", 0.5032, 0.073, 0.9546], ["N", 0.527, 0.1605, 0.6952], ["Y", 0.1197, 0.4559, 0.8779], ["O", 0.5743, 0.7244, 0.846], ["Y", 0.6578, 0.091, 0.554], ["O", 0.7978, 0.7416, 0.8877], ["Y", 0.634, 0.8969, 0.8107], ["O", 0.7178, 0.5177, 0.9379], ["Hf", 0.5662, 0.8289, 0.6512], ["O", 0.9932, 0.2889, 0.7517], ["N", 0.7131, 0.4004, 0.6687], ["Hf", 0.899, 0.886, 0.9038], ["O", 0.9928, 0.8124, 0.9554], ["O", 0.9335, 0.3399, 0.9539], ["O", 0.2538, 0.2646, 0.5897], ["O", 0.9221, 0.4615, 0.4913], ["O", 0.2324, 0.9539, 0.9437], ["Hf", 0.9235, 0.6699, 0.8353], ["Hf", 0.3861, 0.6646, 0.8462], ["O", 0.7218, 0.4905, 0.5637], ["Y", 0.3959, 0.1347, 0.619], ["O", 0.242, 0.3092, 0.5003], ["Hf", 0.8864, 0.5467, 0.5477], ["O", 0.2513, 0.4449, 0.9459], ["O", 0.279, 0.6708, 0.791], ["O", 0.1997, 0.6845, 0.7022], ["O", 0.9529, 0.6948, 0.5804], ["N", 0.7312, 0.2418, 0.5147], ["O", 0.3706, 0.8793, 0.4745], ["O", 0.2454, 0.9192, 0.7421], ["Y", 0.1808, 0.2944, 0.7022], ["O", 0.5351, 0.0307, 0.8643], ["Hf", 0.3833, 0.3892, 0.7814], ["O", 0.4593, 0.6785, 0.6784], ["Y", 0.1038, 0.9182, 0.7953], ["Y", 0.0426, 0.6311, 0.6433], ["O", 0.2066, 0.7634, 0.6202]]}, "definitions": "The barrier for holes is the channel's valence edge less the insulator's, and that for electrons is the insulator's conduction edge less the channel's. By our own rule, the glass's valence edge passes over one filled level for every 20 anions, which in oxides usually puts it 0.2 to 0.7 eV under the highest, and with nitrogen can put it further. Its conduction edge passes over up to as many empty levels that are spread over fewer than ten atoms.", "run_times": ["r²SCAN and HSE06 on the channel's crystal in our DFT code (8 atoms): 40 s on 16 vCPUs (AMD EPYC).", "melt, quench and vibrations of the glass with PET-MAD, 6 runs (95 atoms): 874 to 1,043 s each on 4 vCPUs (Intel Xeon).", "r²SCAN relaxation of the glass in our DFT code, 6 runs (95 atoms): 174 to 1,199 s each on 16 vCPUs (AMD EPYC, Intel Xeon).", "levels of the glass in our DFT code, once with HSE06 and twice with dielectric-dependent PBE0, 6 runs (95 atoms): 443 to 606 s each on 16 vCPUs (AMD EPYC, Intel Xeon).", "melt and quench of the insulator on the channel with PET-MAD, 10 runs (220 atoms): 545 to 1,591 s each on 16 vCPUs (AMD EPYC, Intel Xeon).", "r²SCAN relaxation of the stack in our DFT code, 10 runs (220 atoms): 201 to 731 s each on 16 vCPUs (AMD EPYC, Intel Xeon)."]}